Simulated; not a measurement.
{"formula": "Hf3Zr4P8", "space_group": "C2/m", "property": "plasma frequency and Fermi velocity", "method": {"name": "r²SCAN", "program": "The DFT code and BoltzTraP2 26.3.1", "known_error": "In our tests on 28 metals, its plasma frequencies missed the measured ones by 13% in the median and were mostly too high, most of all in the magnets Fe and FeSn, at 1.7 and 2.6 times the measured."}, "notes": ["BoltzTraP2 interpolated the bands from 13015 irreducible k-points. The sums over the Fermi surface are at 300 K, without spin–orbit coupling. The plasma frequency is Drude's, unscreened. All electrons are taken to have one mean free path λ, which isn't calculated. Correlations that make electrons heavier are left out."], "values": {"plasma_frequency_eV": 4.88, "rms_fermi_velocity_1e5_m_per_s": 6.93, "resistivity_times_mean_free_path_1e-16_ohm_m2": 15.1, "lowest_plasma_frequency_eV": 4.86, "highest_plasma_frequency_eV": 4.91, "resistivity_times_mean_free_path_along_best_axis_1e-16_ohm_m2": 15.0, "resistivity_times_mean_free_path_along_worst_axis_1e-16_ohm_m2": 15.2}, "structure": {"cell": {"a": 10.474, "b": 10.502, "c": 7.406, "beta": 134.97}, "sites": [["Hf", "2a", 0, 0, 0], ["Hf", "4f", 0.25, 0.25, 0.5], ["Zr", "2b", 0, 0.5, 0], ["Zr", "2c", 0, 0, 0.5], ["Zr", "4e", 0.25, 0.25, 0], ["P", "4g", 0, 0.2487, 0], ["P", "4h", 0, 0.2547, 0.5], ["P", "4i", 0.2533, 0, 0.0094], ["P", "4i", 0.2536, 0, 0.4972]], "relaxed_in": "r²SCAN", "starting_structure": "a calculated one from the Alexandria database"}, "ground_state": {"method": "r²SCAN", "program": "dft", "energy_above_hull_meV_per_atom": 49, "magnetic_order": "none"}, "notes_on_the_results": {"notes": ["The plasma frequency is 4.91 eV at 7° from the normal to the bc plane and 4.86 across that direction, with a root mean square of 4.88. On their own k-mesh, these sums have 0.36 states per eV and atom at the Fermi level.", "The resistivity times λ is 15.0 × 10⁻¹⁶ Ω m² at 3° from the normal to the bc plane, 15.1 at 3° from c and 15.2 along b, with a harmonic mean of 15.1."]}, "run_times": {"this_property": ["r²SCAN single point with band energies, 24 runs (15 atoms, 180 k-points): from 13 s (bands at 75 k-points) to 1.9 min (bands at 1,301 k-points) on 16 vCPUs, summing to 23 min.", "BoltzTraP2, band interpolation and Boltzmann transport, 4 runs (15 atoms, 8 bands): from 6 s (75 irreducible k-points) to 13 s (1,550 irreducible k-points) on 4 vCPUs (AMD EPYC), summing to 33 s.", "BoltzTraP2, band interpolation and Boltzmann transport, 2 runs (15 atoms, 8 bands): 57 s (4,578 irreducible k-points) and 9.8 min (13,015 irreducible k-points) on 32 vCPUs (Intel Xeon).", "Together these used 12 vCPU-hours."]}}